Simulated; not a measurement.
{"formula": "GdAmV2O8", "space_group": "I-4m2", "property": "Bader charges", "method": {"name": "r²SCAN, with Bader's analysis of the density", "program": "our DFT code", "known_error": "In our tests on over 100 crystals, our DFT code's and VASP's mean charges of an element differed by 0.01 e in the median, and by about 0.3 e at most, in perchlorates, where our DFT code's match a calculation with all the electrons."}, "notes": ["A Bader charge is not an oxidation state: in a salt it's usually smaller, and in an alloy it also counts how the atoms share the space.", "Our own script averages the atoms' charges, and gives any maximum of the density on a bond between two like atoms of a non-metal or metalloid to those atoms.", "The values leave out spin–orbit coupling.", "The remaining notes are on the crystal's structure and ground state.", "Nearly all the compounds of Am from which the hull is built are copies of like elements' compounds, so a missing competing phase is likelier than usual.", "A partly filled 5f shell has several states in r²SCAN, and a calculation can end in one that is up to 0.1 eV per atom above the lowest, with another gap and another ranking of the magnetic orders. In our tests against measurement, r²SCAN bound trivalent americium too weakly, by about 0.8 eV for each Am atom, and tetravalent by 0.4. So it can make americium divalent where it really isn't.", "The ground state's moments on americium are the spins alone, without the orbital moments that spin–orbit coupling brings. In trivalent americium, the usual kind, the orbital moment cancels the spin, so americium may really have no moment.", "r²SCAN puts the filled 5f levels of americium too high and the empty ones too low, so the real gap may be much wider than r²SCAN's, as it was by 1.5 to 2 eV in our tests of three dioxides.", "The ground state's two gaps alone don't show whether spin–orbit coupling has inverted the bands.", "With spin–orbit coupling a gap in r²SCAN is usually too narrow, unless the bands are inverted, so it needn't be nearer the real one than the gap without.", "r²SCAN can choose the wrong magnetic order, or give one to a crystal that really has none."], "values": {"mean_charges_e": {"Gd": 2.26, "Am": 2.23, "V": 2.26, "O": -1.13}, "mean_basin_volumes_Å3": {"Gd": 14.0, "Am": 16.6, "V": 7.5, "O": 15.3}}, "structure": {"cell": {"a": 7.257, "c": 6.378}, "sites": [["Gd", "2a", 0, 0, 0], ["Am", "2c", 0, 0.5, 0.25], ["V", "2b", 0, 0, 0.5], ["V", "2d", 0, 0.5, 0.75], ["O", "8i", 0.1804, 0, 0.6729], ["O", "8i", 0.3169, 0, 0.0812]], "relaxed_in": "r²SCAN", "starting_structure": "a guess, made by putting other elements into another crystal's structure, with its cell estimated from like compounds, by learned potentials and a fit to DFT's volumes"}, "ground_state": {"method": "r²SCAN", "program": "our DFT code", "energy_above_hull_meV_per_atom": 1, "magnetic_order": "antiferromagnetic"}, "run_times": {"this_property": ["Our DFT code, r²SCAN single point with Bader charges (24 atoms, 108 k-points, spin-polarised): 2.2 min on 16 vCPUs (Intel Xeon)."]}}